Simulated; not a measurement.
{"formula": "CoMoTeO6", "space_group": "P2_12_12", "property": "effective masses", "method": {"name": "r²SCAN+U+rVV10 without spin–orbit coupling or phonons, as the bare bands' conductivity masses, averaged over each edge's carriers at 300 K", "program": "The DFT code and BoltzTraP2 26.3.1"}, "notes": ["The layers lie in the ab plane.", "A carrier's mass is the harmonic mean over directions.", "The distance to the next band is the least at one k-point, among the states within 0.1 eV of the edge.", "Spin–orbit coupling on its heavy atoms can change the masses markedly.", "The moments are held in their order, which a real crystal may have lost at 300 K. Another order, even of nearly the same energy, can halve or double a heavy mass.", "These masses can depend strongly on the U, and with the same U two codes differed by a quarter in one of our tests. Real carriers in such a crystal may hop as small polarons, which are left out.", "Coordinates of k are in the reciprocal axes of the conventional cell.", "The remaining notes are on the crystal's structure and ground state.", "In our tests on oxides, the gap in r²SCAN with a U missed measured ones by 0.5 eV on average, and was about as often too wide as too narrow.", "r²SCAN+U+rVV10 can choose the wrong magnetic order, or give one to a crystal that really has none."], "caution": "Some of these results are doubtful; see the notes after them.", "values": {"electron_mass_mₑ": 1.7, "electron_masses_by_direction_mₑ": {"along a": 0.98, "along b": 1.5, "along c": 23}, "electron_mass_within_layers_mₑ": 1.2, "electron_density_of_states_mass_mₑ": 3.0, "effective_density_of_conduction_states_at_300_K_per_cm3": 1.3e+20, "conduction_bottom_at": "zone-boundary point k = (0.5, 0, 0.5)", "distance_to_the_next_conduction_band_of_its_spin_eV": 0.0, "hole_mass_mₑ": 4.2, "hole_masses_by_direction_mₑ": {"along b": 2.9, "along a": 3.1, "along c": 24}, "hole_mass_within_layers_mₑ": 3.0, "hole_density_of_states_mass_mₑ": 4.2, "effective_density_of_valence_states_at_300_K_per_cm3": 2.2e+20, "valence_top_at": "Γ", "distance_to_the_next_valence_band_of_its_spin_eV": 0.33}, "structure": {"cell": {"a": 5.057, "b": 5.219, "c": 8.758}, "sites": [["Co", "2a", 0, 0, 0.0234], ["Mo", "2b", 0, 0.5, 0.6912], ["Te", "2b", 0, 0.5, 0.25], ["O", "4c", 0.1572, 0.711, 0.5722], ["O", "4c", 0.2195, 0.3183, 0.1098], ["O", "4c", 0.2448, 0.8146, 0.2034]], "relaxed_in": "r²SCAN+U+rVV10 (U = 2.3 eV on Co and 2.7 eV on Mo)", "starting_structure": "a measured one from the Crystallography Open Database"}, "ground_state": {"method": "r²SCAN+U+rVV10", "program": "dft", "energy_above_hull_meV_per_atom": 12, "magnetic_order": "antiferromagnetic"}, "notes_on_the_results": {"on_the_method": {"known_error": "We have no test on magnets or on bands as narrow as its holes', whose masses depend strongly on the functional and the U, and whose real carriers often hop as small polarons."}}, "run_times": {"this_property": ["r²SCAN+U+rVV10 single point with band energies, 6 runs (18 atoms, 150 k-points, spin-polarised): from 54 s (bands at 8 k-points) to 3.0 min (bands at 260 k-points) on 16 vCPUs (AMD EPYC), summing to 11 min.", "BoltzTraP2, band interpolation and Boltzmann transport (18 atoms, 10 bands, 597 irreducible k-points): 33 s on 4 vCPUs (AMD EPYC).", "Together these used 3.1 vCPU-hours."]}}